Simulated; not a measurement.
{"formula": "BaPdTeO6", "space_group": "P312", "property": "point defect", "of": {"defect": "Te on Pd's site"}, "method": {"name": "DD-RSH-CAM supercell at one k-point, with the atoms held where r²SCAN left them after a search in PBEsol, and corrected for its size", "program": "VASP 6.6.1, with our DFT code for the band gap and the permittivities, and pydefect 0.10.1 for the correction"}, "notes": ["Charges from +2 to 0 were calculated, in a supercell of 72 atoms whose images lie 10.4 Å apart. There, at one mean-value k-point, away from Γ, VASP relaxed ten defect structures with PBEsol, and then, with r²SCAN, the best at each charge that the defect held. A relaxation stops, often at its first step in the second functional, once it is predicted to gain under 4 meV more in the first or 8 meV in the second, and that gain is counted. One that runs out of steps may have up to 50 meV left. The size correction (after Kumagai and Oba) uses a static permittivity of 7.7 to 11.4 by axis.", "Only the nearest neighbours are listed, so longer bonds may be left out.", "The remaining notes are on the crystal's structure and ground state.", "In our tests on compounds of Rh, Ir, Pd, Pt or Au with oxygen or a halogen, the gap in r²SCAN was typically 30 to 50% narrower than HSE06's, which may itself be too wide."], "caution": "Some of these results are doubtful; see the notes after them.", "structure": {"cell": {"a": 5.22, "c": 5.841}, "sites": [["Ba", "1a", 0, 0, 0], ["Pd", "1d", "1/3", "2/3", 0.5], ["Te", "1f", "2/3", "1/3", 0.5], ["O", "6l", 0.3798, 0.0095, 0.6873]], "relaxed_in": "r²SCAN", "starting_structure": "a calculated one from the Alexandria database"}, "values": {"host_band_gap_eV": 4.93, "stable_charges": [2, 0], "further_charges_may_be_stable": true, "transition_levels": [{"charges": "+2/0", "above_valence_band_eV": 3.51, "below_conduction_band_eV": 1.41}]}, "ground_state": {"method": "r²SCAN", "program": "our DFT code", "energy_above_hull_meV_per_atom": 0, "magnetic_order": "none"}, "notes_on_the_results": {"notes": ["VASP then ran DD-RSH-CAM on three of the defect's structures and on the perfect cell, with the atoms held. Those are the states that were stable in r²SCAN or might become so, and the hybrid hasn't tested any other charge. The valence-band top is the perfect cell's highest level, moved by r²SCAN's step from its k-point to the true top, and the gap of 4.9 eV is DD-RSH-CAM's by our DFT code. These values leave out spin–orbit coupling, which narrows the ground state's gap by 0.05 eV. DD-RSH-CAM's share of exact exchange falls from 100% at short range to 23% at long range, which is the inverse of the crystal's electronic permittivity, and is half way between at 0.4 Å. Where a band edge is made of d levels whose shell isn't full, DD-RSH-CAM's gap can be far too wide: by 1 to 3 eV in the monoxides from MnO to NiO (Liu et al., 2020, J. Phys.: Condens. Matter 32, 015502). In our tests it is 0.7 eV too wide in TiO₂, whose shell is empty, and in LiCoO₂, whose cobalt has no moment, it is 6.5 eV where HSE06 gives 4.2.", "As the Fermi level rises through the gap, the defect's charge goes from +2 to 0. (+2/0) lies 3.51 eV above the valence-band top and 1.41 eV below the conduction-band bottom. It takes more than one electron at once (negative U), and there the charge +1 lies 0.19 eV higher. No negative state was found to be stable in the gap.", "Counting from the valence-band top, the study from r²SCAN's energies, in HSE06's gap of 3.3 eV, has (+2/0) at 2.27 eV. That puts (+2/0) 1.05 eV below HSE06's conduction-band bottom.", "At a charge of +2, it has 6 O at 1.94 Å, where Pd had 6 O at 2.01 Å. At a charge of 0, it has 6 O at 2.03 to 2.31 Å, where Pd had 6 O at 2.01 Å.", "At a charge of 0, DD-RSH-CAM leaves a force of 1.0 eV/Å, net of any in the perfect cell, on an atom, so that state might gain up to some tenths of an eV by relaxing.", "No run was made at a negative charge, since the search stops where PBEsol shows no level of the defect's own for more electrons, so such a state isn't ruled out."], "on_the_method": {"known_error": "This sort of defect wasn't checked systematically, but donors' levels deeper than 0.1 eV were 0.4 eV from measured ones on average, and anion vacancies' 0.2 eV."}}, "run_times": {"this_property": ["Our DFT code, r²SCAN DFPT permittivity and Born charges with their ground state (9 atoms, 5×5×5 k-mesh, further k-points of its own for the field's response): 51 s on 4 vCPUs (Intel Xeon Platinum 8124M).", "Our DFT code, RPA@r²SCAN dielectric matrix at one q-point with its ground state (9 atoms, 3 k-points, 1,237 empty bands, 150 eV screening cutoff): 15 s on 16 vCPUs (Intel Xeon).", "Our DFT code, DD-RSH-CAM single point (9 atoms, 81 k-points): 25 s on 16 vCPUs (Intel Xeon).", "Our DFT code, DD-RSH-CAM's screened stand-in single point with band energies (9 atoms, 81 k-points, bands at 1 k-point): 50 s on 16 vCPUs (Intel Xeon).", "Our DFT code, r²SCAN single point (9 atoms, 81 k-points): 12 s on 4 vCPUs (Intel Xeon).", "Our DFT code, HSE06 single point with band energies (9 atoms, 81 k-points, bands at 1 k-point): 19 s on 16 vCPUs (AMD EPYC).", "Our DFT code, r²SCAN single point with band energies (9 atoms, 180 k-points, bands at 4 k-points): 16 s on 4 vCPUs (Intel Xeon).", "Our DFT code, r²SCAN DFPT Γ-point phonons, permittivity and Born charges with their ground state (9 atoms, 5×5×5 k-mesh, further k-points of its own for the field's response): 25 s on 16 vCPUs (AMD EPYC).", "pydefect, finite-size charge corrections, 10 runs: 2 to 3 s each on 4 vCPUs, summing to 21 s.", "Its runs, timed or not, include those on the perfect crystal, and the semilocal search for the defect's structures."]}}